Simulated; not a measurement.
{"formula": "MgCd3Se4", "space_group": "P-43m", "property": "spin–orbit splittings at the band edges", "method": {"name": "r²SCAN with spin–orbit coupling", "program": "dft", "known_error": "In our tests on 11 semiconductors with no atom heavier than tellurium, r²SCAN's split-off energies were typically 5% under the measured ones (in Carrier and Wei, arXiv:cond-mat/0403409), while its gaps are usually too narrow, and its spin splittings have had only one test against measurement (Sakano et al., arXiv:1205.3005)."}, "notes": ["The bands, and so the gap, were made self-consistent with spin–orbit coupling, with no atom moved.", "The remaining notes are on the crystal's structure and ground state.", "The gap in r²SCAN+rVV10 is typically 20 to 30% too narrow, by our tests."], "structure": {"cell": {"a": 6.057}, "sites": [["Mg", "1a", 0, 0, 0], ["Cd", "3c", 0, 0.5, 0.5], ["Se", "4e", 0.2446, 0.2446, 0.2446]], "relaxed_in": "r²SCAN+rVV10", "starting_structure": "a calculated one from the Open Quantum Materials Database"}, "values": {"r²SCAN_gap_without_the_coupling_eV": 1.61, "r²SCAN_gap_with_the_coupling_eV": 1.49, "valence_top_at": "Γ", "conduction_bottom_at": "Γ", "valence_split_off_energy_eV": 0.36, "valence_spin_splitting_meV": 0, "conduction_spin_splitting_meV": 0, "conduction_spin_splitting_coefficient_α_eV_Å": "under 0.05"}, "ground_state": {"method": "r²SCAN+rVV10", "program": "dft", "energy_above_hull_meV_per_atom": 8, "magnetic_order": "none"}, "notes_on_the_results": {"notes": ["Without the coupling, the valence edge at Γ is a threefold level. With it, the edge there is fourfold, counting spins, and a twofold level lies 355 meV lower, which is the split-off energy.", "Without the coupling, the conduction edge isn't a threefold level that lies clear of the other bands, so it gets no split-off energy.", "Spins at the valence edge: the band's two branches lie within 1 meV of each other. At Γ the level is fourfold, or nearly, so no one Rashba coefficient describes it.", "Spins at the conduction edge: the band's two branches lie within 1 meV of each other. Near Γ they have no splitting that is linear in k, or one with a coefficient under 0.05 eV Å."]}, "run_times": {"this_property": ["r²SCAN single point, 2 runs (8 atoms): 3 s (54 k-points) and 15 s (256 k-points) on 4 vCPUs.", "r²SCAN single point with band energies, 2 runs (8 atoms, 54 k-points): 10 s (bands at 19 k-points) and 15 s (bands at 2 k-points) on 4 vCPUs.", "r²SCAN+SOC single point with band energies (8 atoms, 54 k-points, with a search for the band edges): 2.4 min on 16 vCPUs (AMD EPYC).", "Together these used 41 vCPU-minutes."]}}